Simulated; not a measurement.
{"series": "Ions by the loss of Cl from TiCpₙCl2, in the gas", "what_changes": "the number of Cp ligands, n", "about": "These values are gathered from the members' own records, and the series may have further members that aren't given here. A pair of members is compared in the methods that have both. The methods disagree on it if two put it in opposite orders, each by more than any stated margin, and it's otherwise too close to tell if one is within that margin. Signs are counted likewise. A percentage is null where the mean size is within the margin. Agreement between methods doesn't show that they're right.", "quantities": [{"quantity": "the threshold at 0 K of dissociative attachment, with the electron on what is lost, in eV", "methods_and_checks": ["A threshold is the least energy that an electron has to bring for the parts at rest, with no barrier or resonance calculated, and a negative one means that the step gives out energy. Single points in PySCF, in a triple-zeta basis with diffuse functions (quadruple zeta for CCSD(T)), on ωB97X-D3(BJ) structures, with a shared spin–orbit shift and, unless the value is vertical, zero-point energy. A member may never have been made. Each ion has the lowest form that any start reached. Other isomers weren't searched for, and may lie lower. Thresholds of attachment aren't checked against measurements."], "members": [{"member": "e⁻ + TiCpCl2 → TiCpCl + Cl⁻", "ωB97M-V": 0.78, "PBE0-D3(BJ)": 0.89, "r²SCAN-D4": 1.02, "B2GP-PLYP-D3(BJ)": 0.98, "CCSD(T)": 1.03}, {"member": "e⁻ + TiCp2Cl2 → TiCp2Cl + Cl⁻", "ωB97M-V": -0.63, "PBE0-D3(BJ)": -0.44, "r²SCAN-D4": -0.25, "B2GP-PLYP-D3(BJ)": 0.02}], "agreement": {"margin": 0.05, "all methods": {"on_each_member's_sign": {"agree": 1, "disagree": 0, "too_close_to_tell": 1}, "on_each_pair's_order": {"agree": 1, "disagree": 0}}, "PBE0-D3(BJ) against ωB97M-V": {"on_each_member's_sign": {"agree": 2, "disagree": 0}, "on_each_pair's_order": {"agree": 1, "disagree": 0}, "mean_difference": 0.15, "mean_absolute_difference_as_percent_of_the_mean_size": 21.3, "mean_absolute_difference_in_changes_between_members_as_percent_of_their_mean_size": 5.7}, "r²SCAN-D4 against ωB97M-V": {"on_each_member's_sign": {"agree": 2, "disagree": 0}, "on_each_pair's_order": {"agree": 1, "disagree": 0}, "mean_difference": 0.31, "mean_absolute_difference_as_percent_of_the_mean_size": 44.0, "mean_absolute_difference_in_changes_between_members_as_percent_of_their_mean_size": 9.9}, "B2GP-PLYP-D3(BJ) against ωB97M-V": {"on_each_member's_sign": {"agree": 1, "disagree": 0, "too_close_to_tell": 1}, "on_each_pair's_order": {"agree": 1, "disagree": 0}, "mean_difference": 0.425, "mean_absolute_difference_as_percent_of_the_mean_size": 60.3, "mean_absolute_difference_in_changes_between_members_as_percent_of_their_mean_size": 31.9}}}, {"quantity": "the threshold at 0 K of dissociative ionisation, in eV", "methods_and_checks": ["A threshold is the least energy that an electron has to bring for the parts at rest, with no barrier or resonance calculated, and a negative one means that the step gives out energy. Single points in PySCF, in a triple-zeta basis with diffuse functions (quadruple zeta for CCSD(T)), on ωB97X-D3(BJ) structures, with a shared spin–orbit shift and, unless the value is vertical, zero-point energy. A member may never have been made. Each ion has the lowest form that any start reached. Other isomers weren't searched for, and may lie lower. The check that follows covers only the members that are marked as within it. On 16 measured thresholds of dissociative ionisation (of halomethanes, three hydrides and three carbonyls), ωB97M-V is off by a mean of 0.25 eV (2.1%), which passes the limit of 3% that was set beforehand, as do its trends."], "members": [{"member": "e⁻ + TiCpCl2 → TiCpCl⁺ + Cl + 2 e⁻", "ωB97M-V": 11.17, "PBE0-D3(BJ)": 11.15, "r²SCAN-D4": 11.32, "B2GP-PLYP-D3(BJ)": 11.21, "CCSD(T)": 11.33}, {"member": "e⁻ + TiCp2Cl2 → TiCp2Cl⁺ + Cl + 2 e⁻", "ωB97M-V": 9.86, "PBE0-D3(BJ)": 9.84, "r²SCAN-D4": 9.97, "B2GP-PLYP-D3(BJ)": 9.94}], "agreement": {"margin": 0.05, "all methods": {"on_each_member's_sign": {"agree": 2, "disagree": 0}, "on_each_pair's_order": {"agree": 1, "disagree": 0}}, "PBE0-D3(BJ) against ωB97M-V": {"on_each_member's_sign": {"agree": 2, "disagree": 0}, "on_each_pair's_order": {"agree": 1, "disagree": 0}, "mean_difference": -0.02, "mean_absolute_difference_as_percent_of_the_mean_size": 0.2, "mean_absolute_difference_in_changes_between_members_as_percent_of_their_mean_size": 0.0}, "r²SCAN-D4 against ωB97M-V": {"on_each_member's_sign": {"agree": 2, "disagree": 0}, "on_each_pair's_order": {"agree": 1, "disagree": 0}, "mean_difference": 0.13, "mean_absolute_difference_as_percent_of_the_mean_size": 1.2, "mean_absolute_difference_in_changes_between_members_as_percent_of_their_mean_size": 3.1}, "B2GP-PLYP-D3(BJ) against ωB97M-V": {"on_each_member's_sign": {"agree": 2, "disagree": 0}, "on_each_pair's_order": {"agree": 1, "disagree": 0}, "mean_difference": 0.06, "mean_absolute_difference_as_percent_of_the_mean_size": 0.6, "mean_absolute_difference_in_changes_between_members_as_percent_of_their_mean_size": 3.1}}}, {"quantity": "the threshold at 0 K of dissociative attachment, with the electron on what remains, in eV", "methods_and_checks": ["A threshold is the least energy that an electron has to bring for the parts at rest, with no barrier or resonance calculated, and a negative one means that the step gives out energy. Single points in PySCF, in a triple-zeta basis with diffuse functions (quadruple zeta for CCSD(T)), on ωB97X-D3(BJ) structures, with a shared spin–orbit shift and, unless the value is vertical, zero-point energy. A member may never have been made. Each ion has the lowest form that any start reached. Other isomers weren't searched for, and may lie lower. Thresholds of attachment aren't checked against measurements."], "members": [{"member": "e⁻ + TiCpCl2 → TiCpCl⁻ + Cl", "note": "The doublet of TiCpCl⁻ lies too close to its quartet to be sure of its spin.", "ωB97M-V": 3.89, "PBE0-D3(BJ)": 3.78, "r²SCAN-D4": 3.86, "B2GP-PLYP-D3(BJ)": 3.97, "CCSD(T)": 4.01}, {"member": "e⁻ + TiCp2Cl2 → TiCp2Cl⁻ + Cl", "ωB97M-V": 2.11, "PBE0-D3(BJ)": 2.3, "r²SCAN-D4": 2.56, "B2GP-PLYP-D3(BJ)": 2.93}], "agreement": {"margin": 0.05, "all methods": {"on_each_member's_sign": {"agree": 2, "disagree": 0}, "on_each_pair's_order": {"agree": 1, "disagree": 0}}, "PBE0-D3(BJ) against ωB97M-V": {"on_each_member's_sign": {"agree": 2, "disagree": 0}, "on_each_pair's_order": {"agree": 1, "disagree": 0}, "mean_difference": 0.04, "mean_absolute_difference_as_percent_of_the_mean_size": 5.0, "mean_absolute_difference_in_changes_between_members_as_percent_of_their_mean_size": 16.9}, "r²SCAN-D4 against ωB97M-V": {"on_each_member's_sign": {"agree": 2, "disagree": 0}, "on_each_pair's_order": {"agree": 1, "disagree": 0}, "mean_difference": 0.21, "mean_absolute_difference_as_percent_of_the_mean_size": 8.0, "mean_absolute_difference_in_changes_between_members_as_percent_of_their_mean_size": 27.0}, "B2GP-PLYP-D3(BJ) against ωB97M-V": {"on_each_member's_sign": {"agree": 2, "disagree": 0}, "on_each_pair's_order": {"agree": 1, "disagree": 0}, "mean_difference": 0.45, "mean_absolute_difference_as_percent_of_the_mean_size": 15.0, "mean_absolute_difference_in_changes_between_members_as_percent_of_their_mean_size": 41.6}}}]}